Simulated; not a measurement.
{"formula": "LiTaSeS", "space_group": "P6_3mc", "property": "orbital make-up of the electronic states", "method": {"name": "r²SCAN, with Löwdin's projections of the states", "program": "our DFT code", "known_error": "In our tests on 61 crystals, our DFT code and VASP agreed within 0.05 eV on a centre and 1 point on a share nine times in ten, but another choice of orbitals often changes a share by 10 to 60% of itself, and typically moves a centre by 0.1 eV, or by 0.3 for an early metal's d and 0.7 for a metal's p."}, "notes": ["Our DFT code projects the states on free atoms' orbitals, made orthogonal by Löwdin's method, and our own script averages over energy, so counts and shares are approximate.", "A shell's centre is the mean energy of the middle 80% of its filled states, over all its element's atoms, and its marks are the means around their 10% and 90% points. Its count includes its share of the bonds, so a formally empty shell has one too.", "Energies are from the valence-band top, and states are counted down to −17 eV. A shell may have gaps between its marks, so its centre is a mean and needn't be a level. Weight in a distant band can pull a mark far out, and the centre too.", "The shares of the highest filled and the lowest empty state are means over any states that are degenerate with them. Those within 0.3 eV can differ, since a flatter band nearby can outweigh that state.", "The rest of the states lies in shells that aren't named, such as most elements' outer s, or in no orbital, as between the atoms. Most metals' empty p shells aren't projected on, so their neighbours' counts and shares take in part of that weight.", "These states are calculated without spin–orbit coupling, which would split Se 4p and Ta 5d."], "structure": {"cell": {"a": 3.42, "c": 13.295}, "sites": [["Li", "2a", 0, 0, 0], ["Ta", "2a", 0, 0, 0.2359], ["Se", "2b", "1/3", "2/3", 0.3631], ["S", "2b", "1/3", "2/3", 0.1198]], "relaxed_in": "r²SCAN", "starting_structure": "a calculated one from the Open Quantum Materials Database"}, "values": {"filled_shells": {"Ta 5d": {"electrons_per_atom": 4.1, "centre_eV": -3.59, "lower_mark_eV": null, "upper_mark_eV": -1.0}, "Se 4p": {"electrons_per_atom": 4.6, "centre_eV": -4.56, "lower_mark_eV": -6.7, "upper_mark_eV": -2.8}, "S 3p": {"electrons_per_atom": 4.7, "centre_eV": -5.02, "lower_mark_eV": -6.9, "upper_mark_eV": -3.2}}, "shares_within_0.3_eV_of_the_valence_band_top_percent": {"Ta 5d": 73, "S 3p": 13, "Se 4p": 8, "the rest": 6}, "shares_within_0.3_eV_of_the_conduction_band_bottom_percent": {"Ta 5d": 58, "Se 4p": 11, "S 3p": 7, "the rest": 24}, "shares_of_the_highest_filled_state_percent": {"Ta 5d": 72, "S 3p": 13, "Se 4p": 8, "the rest": 7}, "shares_of_the_lowest_empty_state_percent": {"Ta 5d": 59, "Se 4p": 10, "S 3p": 6, "the rest": 25}}, "ground_state": {"method": "r²SCAN", "program": "our DFT code", "energy_above_hull_meV_per_atom": 8, "magnetic_order": "none"}, "notes_on_the_results": {"notes": ["Part of Ta 5d lies far down, among the s bands, which pull its lower mark down to −9.6 eV, so that isn't given as a value.", "The remaining notes are on the crystal's structure and ground state.", "At its size, the gap in r²SCAN is typically 20 to 40% too narrow, by our tests, and can be under half the real one."]}, "run_times": {"this_property": ["Our DFT code, r²SCAN single point with density of states (8 atoms, 300 k-points, 1,805-point k-mesh for the density of states): 13 s on 16 vCPUs (Intel Xeon)."]}}